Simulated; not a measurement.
{"formula": "AgInTe2", "space_group": "Pna2_1", "property": "relaxed structure and formation energy", "method": {"name": "r²SCAN+rVV10", "program": "dft", "known_error": "On compounds with a large volume per atom in our tests, it missed measured formation enthalpies by 0.06 eV per atom and volumes by 1.7% on average. Its competing phases and elements may have used any of our builds. Put on one zero, their energies agreed within 0.13 meV per atom in nine of ten, but about one magnetic run in fifty ended in another state."}, "notes": ["A learned potential took the relaxation's first steps, and DFT finished it. No distortion of lower symmetry was looked for, except any that an order of spins or orbitals brings, so the crystal may be unstable against one.", "The values with spin–orbit coupling rest on a further run, with no atom moved. All the others leave it out.", "The hull is built from a list of measured and predicted phases of these elements, in the same method. Most of those were relaxed by a learned potential and then loosely by DFT, which in a few left the potential's cell as it was.", "In our tests the cohesive energies of 22 transition metals missed by 0.4 eV per atom on average, and a compound carries its elements' errors in proportion.", "A label such as Te1 counts that element's sites, in the structure's order.", "The formation energy is relative to fcc Ag, fcc In and trigonal Te.", "r²SCAN+rVV10 puts Cu's and Ag's filled d levels too high, so such a compound's gap is typically 0.6 to 1.1 eV too narrow, and can close.", "With spin–orbit coupling a gap in r²SCAN+rVV10 is usually too narrow, so it needn't be nearer the real one than the gap without."], "caution": "Some of these results are doubtful; see the notes after them.", "structure": {"cell": {"a": 7.846, "b": 9.11, "c": 7.488}, "sites": [["Ag", "4a", 0.0906, 0.1233, 0], ["In", "4a", 0.0777, 0.626, 0.0045], ["Te", "4a", 0.0786, 0.6299, 0.629], ["Te", "4a", 0.0852, 0.1206, 0.6298]], "relaxed_in": "r²SCAN+rVV10", "before_relaxation": {"source": "a guess, made by putting other elements into another crystal's structure, and relaxing or resizing it with learned potentials", "space_group": "Pna2_1", "cell": {"a": 7.885, "b": 9.203, "c": 7.515}, "sites": [["Ag", "4a", 0.0903, 0.1248, 0], ["In", "4a", 0.0793, 0.6258, 0.0044], ["Te", "4a", 0.0784, 0.6287, 0.6286], ["Te", "4a", 0.0831, 0.1211, 0.6277]]}}, "values": {"formation_energy_eV_per_atom": -0.32, "energy_above_hull_meV_per_atom": 6, "cohesive_energy_eV_per_atom": 3.03, "band_gap_eV": 0.65, "gap_is_direct": true, "least_direct_gap_eV": 0.65, "density_g_per_cm3": 5.93, "volume_Å3_per_atom": 33.45, "magnetic_order": "none", "formation_energy_with_spin_orbit_eV_per_atom": -0.313, "band_gap_with_spin_orbit_eV": 0.45, "least_direct_gap_with_spin_orbit_eV": 0.45, "dimensions_of_bonding": 3, "is_polar": true, "nearest_neighbours_Å": {"Ag–Te": 2.77, "In–Te": 2.79}, "neighbours": {"Ag": "4 Te (2 at 2.77, 1 at 2.78 and 1 at 2.79 Å) [AgTe₄ tetrahedron]", "In": "4 Te (1 at 2.79, 1 at 2.80 and 2 at 2.81 Å) [InTe₄ tetrahedron]", "Te1": "2 Ag at 2.77 and 2.78 Å and 2 In at 2.79 and 2.81 Å", "Te2": "2 Ag at 2.77 and 2.79 Å and 2 In at 2.80 and 2.81 Å"}, "lowest_mixture_of_other_formulas": [{"formula": "AgIn5Te8", "space_group": "C2", "share_of_atoms": 0.7, "formation_energy_eV_per_atom": -0.401, "structure_is_from": "the Materials Project"}, {"formula": "Ag2Te", "space_group": "P2_1/c", "share_of_atoms": 0.3, "formation_energy_eV_per_atom": -0.081, "structure_is_from": "the Materials Project"}], "energy_above_that_mixture_meV_per_atom": -14}, "measured": ["Measured on AgInTe2 (chalcopyrite, I-42d): band gap 0.96 eV.", "Measured on AgInTe2 (I-42d): band gap 0.96 eV.", "Measured on AgInTe2 (I-42d): cohesive energy 2.68 eV per atom (mass spectrometry).", "Measured on AgInTe2 (chalcopyrite, I-42d): density 6.12 g/cm³ (X-ray).", "Measured on InAgTe2 (I-42d): formation enthalpy -115.1 kJ/mol (powder, 298 K, solid-state EMF at 420-489 K).", "Measured on AgInTe2 (I-42d): formation enthalpy -115 kJ/mol (at 298 K, by electromotive force measurements).", "Measured on AgInTe2 (I-42d): formation enthalpy -123 kJ/mol.", "Measured on AgInTe2 (I-42d): smallest direct gap 1.12 eV (300 K, absorption).", "Measured on InAgTe2 (I-42d): volume 33.02 Å³/atom (diffraction)."], "notes_on_the_results": {"notes": ["With a gap as narrow as this crystal's, r²SCAN+rVV10 can put the wrong valley lowest, as it does in Ge.", "Through its 4 Te, Ag shares corners with 4 Ag (Ag–Te–Ag 110 to 111°) and 8 In. Through its 4 Te, In shares corners with 8 Ag and 4 In (In–Te–In 108 to 109°).", "The crystal lies 6 meV per atom above another structure of this formula, a measured one (COD 1509412) in space group I-42d. That structure has a formation energy of −0.325 eV per atom and 33.5 Å³ per atom, and is listed with 8 atoms in its primitive cell. On its own mesh of k-points, that structure's gap is 0.6 eV in r²SCAN+rVV10 (a full calculation, which looks between those k-points, may find it up to 1 eV narrower, or closed).", "The relaxed crystal is itself among the listed phases, one built by analogy with a form of AgInS₂.", "No moments survive from a start with parallel spins.", "The band gap is direct, at Γ."]}, "run_times": {"relaxation_and_ground_state": ["The learned potential PET-MAD, first guess at the structure, which DFT may not use (16 atoms): 12 s on 4 vCPUs (AMD EPYC).", "r²SCAN+rVV10 single point, 2 runs (16 atoms): 23 s (24 k-points) and 37 s (3×3×3 k-mesh, spin-polarised) on 4 vCPUs (AMD EPYC).", "r²SCAN+rVV10 single point, 2 runs (16 atoms): 16 s (72 k-points) and 23 s (96 k-points) on 16 vCPUs (AMD EPYC).", "r²SCAN+rVV10 relaxation (16 atoms, 36 k-points, 4 steps): 19 s on 16 vCPUs (AMD EPYC).", "r²SCAN+rVV10 single point with band energies, 2 runs (16 atoms, 54 k-points): 14 s (bands at 4 k-points) and 39 s (bands at 72 k-points) on 16 vCPUs (AMD EPYC).", "r²SCAN+rVV10+SOC single point with band energies, 2 runs (16 atoms, 24 k-points): 39 s (with a search for the band edges over many further k-points) and 47 s (bands at 13 k-points) on 16 vCPUs (AMD EPYC).", "Together these used 57 vCPU-minutes."]}}